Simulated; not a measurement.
{"formula": "Bi2Se3", "space_group": "C2/m", "property": "point defect", "of": {"defect": "Se vacancy", "site": ["Se", "4i", 0.4323, 0, 0.1439]}, "method": {"name": "r²SCAN+rVV10 supercell at one k-point, searched from several starting structures in PBEsol, corrected for its size, and set against HSE06's band edges", "program": "VASP 6.6.1, with our DFT code for the band edges and the permittivity, and pydefect 0.10.1 for the correction", "known_error": "Seven anion vacancies' levels were 0.6 eV from measured ones on average; formation energies were 0.5 eV off for Schottky and Frenkel pairs, nearly all in halides, and a like calculation of neutral oxygen vacancies was 0.8 eV off."}, "notes": ["Charges from +2 to 0 were calculated, in a supercell of 50 atoms whose images lie 9.6 Å apart. There, at one mean-value k-point, away from Γ, VASP relaxed nine defect structures with PBEsol, and then, with r²SCAN+rVV10, the best at each charge that the defect held. A relaxation stops, often at its first step in the second functional, once it is predicted to gain under 4 meV more in the first or 8 meV in the second, and that gain is counted. One that runs out of steps may have up to 50 meV left. The size correction (after Kumagai and Oba) uses a static permittivity of 14 to 81 by axis. Of three sites it is on the one that is lowest at a charge of +2, by 0.22 and 0.57 eV in PBEsol. Its other charges were started only there, and on another site its levels may differ.", "The remaining notes are on the crystal's structure and ground state.", "The ground state's two gaps alone don't show whether spin–orbit coupling has inverted the bands.", "Without spin–orbit coupling, the gap in r²SCAN+rVV10 of a compound of Pb, Bi or Po can be far wider than the real one, as it is in PbTe and Bi₂Te₃.", "With spin–orbit coupling a gap in r²SCAN+rVV10 is usually too narrow, unless the bands are inverted, so it needn't be nearer the real one than the gap without."], "caution": "Some of these results are doubtful; see the notes after them.", "structure": {"cell": {"a": 14.923, "b": 4.044, "c": 9.557, "beta": 93.8}, "sites": [["Bi", "4i", 0.0217, 0, 0.2916], ["Bi", "4i", 0.2331, 0, 0.6989], ["Se", "4i", 0.1705, 0, 0.1391], ["Se", "4i", 0.3597, 0, 0.5049], ["Se", "4i", 0.4323, 0, 0.1439]], "relaxed_in": "r²SCAN+rVV10", "starting_structure": "a calculated one from the Materials Cloud three-dimensional crystals database, as copied in the data set Massive Atomic Diversity"}, "values": {"host_band_gap_eV": 0.84, "stable_charges": [2, 0], "further_charges_may_be_stable": true, "transition_levels": [{"charges": "+2/0", "above_valence_band_eV": 0.75, "below_conduction_band_eV": 0.09}], "formation_energy_with_fermi_level_at_valence_band_top_eV": {"+2": -0.32, "0": 1.18}, "formation_energy_with_fermi_level_in_mid_gap_eV": 0.52, "growth_for_these_energies": {"favours_the_defect": "most", "chemical_potentials_from_elements_at_0_K_eV": {"Se": -0.34}, "in_equilibrium_with": ["solid Bi₈Se₉ from the Materials Project"]}, "opposite_growth": {"chemical_potentials_from_elements_at_0_K_eV": {"Se": -0.21}, "in_equilibrium_with": ["solid BiSe₂ from the Materials Project"], "adds_to_formation_energy_eV": 0.13}}, "ground_state": {"method": "r²SCAN+rVV10", "program": "our DFT code", "energy_above_hull_meV_per_atom": 62, "magnetic_order": "none"}, "notes_on_the_results": {"notes": ["Aligned by the mean electrostatic potential, HSE06's valence-band top lies 0.17 eV below r²SCAN+rVV10's, and its conduction-band bottom 0.09 eV above r²SCAN+rVV10's, whose gap is 0.59 eV with the supercell's settings. These values leave out spin–orbit coupling, which narrows the ground state's gap by 0.23 eV. Unless it is said below, a deep level stays put while those edges move, so its depth changes by that edge's shift.", "The level (+2/0) takes more than one electron at once, but there the charge +1 lies 0.08 eV higher by a hydrogen-like estimate, so near that a negative U isn't shown.", "At a charge of +2, its 2 nearest Bi (at first 2.76 Å away) move about 0.35 Å outwards. At a charge of 0, its 2 nearest Bi (at first 2.76 Å away) move about 0.2 Å inwards.", "No run was made at a negative charge, since the search stops where PBEsol shows no level of the defect's own for more electrons, so such a state isn't ruled out.", "With the Fermi level less than 0.16 eV above the valence-band top its energy is below zero, so it would form until it had pushed the Fermi level back.", "The remaining notes are on the crystal's structure and ground state.", "The crystal lies 62 meV per atom above another structure of this formula, a measured one (COD 9011965) in space group R-3m."]}, "run_times": {"this_property": ["Our DFT code, r²SCAN single point, 2 runs (10 atoms): 9 s (40 k-points) and 14 s (144 k-points) on 4 vCPUs (AMD EPYC).", "Our DFT code, r²SCAN single point with band energies (10 atoms, 96 k-points, bands at 140 k-points): 14 s on 16 vCPUs (AMD EPYC).", "Our DFT code, r²SCAN single point with band energies, 5 runs (10 atoms): from 15 s (81 k-points, bands at 4 k-points) to 21 s (96 k-points, bands at 39 k-points) on 4 vCPUs (AMD EPYC), summing to 87 s.", "Our DFT code, HSE06 single point with band energies (10 atoms, 60 k-points, bands at 6 k-points): 3.0 min on 16 vCPUs (AMD EPYC).", "Our DFT code, r²SCAN DFPT Γ-point phonons, permittivity and Born charges with their ground state (10 atoms, 144 k-points, further k-points of its own for the field's response): 2.1 min on 16 vCPUs (AMD EPYC).", "pydefect, finite-size charge corrections, 8 runs: 3 to 4 s each on 4 vCPUs (AMD EPYC), summing to 29 s.", "Its runs, timed or not, include those on the perfect crystal, and any on an element, but not those behind its hull of competing phases."]}}